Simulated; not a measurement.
{"formula": "Zr5Au4In", "space_group": "P4/mmm", "property": "orbital make-up of the electronic states", "method": {"name": "r²SCAN, with Löwdin's projections of the states", "program": "our DFT code", "known_error": "In our tests on 61 crystals, our DFT code and VASP agreed within 0.05 eV on a centre and 1 point on a share nine times in ten, but another choice of orbitals often changes a share by 10 to 60% of itself, and typically moves a centre by 0.1 eV, or by 0.3 for an early metal's d and 0.7 for a metal's p."}, "notes": ["Our DFT code projects the states on free atoms' orbitals, made orthogonal by Löwdin's method, and our own script averages over energy, so counts and shares are approximate.", "A shell's centre is the mean energy of the middle 80% of its filled states, over all its element's atoms, and its marks are the means around their 10% and 90% points. Its count includes its share of the bonds, so a formally empty shell has one too.", "Energies are from the Fermi level, and states are counted down to −12 eV, or −17 for Zr 4d, In 5s and In 5p. A shell may have gaps between its marks, so its centre is a mean and needn't be a level. Weight in a distant band can pull a mark far out, and the centre too.", "Densities of states are of both spins, and are converged to about 5%, except beside narrow peaks and in dips. Those at the Fermi level are averaged over about 0.1 eV, so beside a steep edge they take in its tail.", "The rest of the states lies in shells that aren't named, such as most elements' outer s, or in no orbital, as between the atoms. Most metals' empty p shells aren't projected on, so their neighbours' counts and shares take in part of that weight.", "These states are calculated without spin–orbit coupling, which would split Au 5d and In 5p."], "caution": "The crystal's structure or ground state is in some doubt; see the notes after the results.", "values": {"filled_shells": {"Zr 4d": {"electrons_per_atom": 3.1, "centre_eV": -2.0, "lower_mark_eV": -5.8, "upper_mark_eV": -0.3}, "Au 5d": {"electrons_per_atom": 9.5, "centre_eV": -5.16, "lower_mark_eV": -6.1, "upper_mark_eV": -3.7}, "In 5s": {"electrons_per_atom": 1.1, "centre_eV": -6.13, "lower_mark_eV": -8.4, "upper_mark_eV": -2.9}, "In 5p": {"electrons_per_atom": 2.3, "centre_eV": -2.77, "lower_mark_eV": -6.6, "upper_mark_eV": -0.8}}, "states_at_the_fermi_level_per_eV_per_atom": 0.87, "mean_states_per_eV_per_atom_in_ranges_from_the_fermi_level": {"−1.5 to 0 eV": 0.8, "−0.3 to 0 eV": 0.83, "0 to 0.3 eV": 0.83, "0 to 1.5 eV": 0.7}, "shares_at_the_fermi_level_percent": {"Zr 4d": 74, "Au 5d": 7, "In 5p": 2, "the rest": 16}, "states_at_the_fermi_level_per_eV_per_atom_of_its_element": {"Zr 4d": 1.3, "Au 5d": 0.15, "In 5s": 0.025, "In 5p": 0.2}}, "structure": {"cell": {"a": 3.12, "c": 20.6}, "sites": [["Zr", "1a", 0, 0, 0], ["Zr", "2g", 0, 0, 0.1962], ["Zr", "2g", 0, 0, 0.3914], ["Au", "2h", 0.5, 0.5, 0.0979], ["Au", "2h", 0.5, 0.5, 0.2942], ["In", "1d", 0.5, 0.5, 0.5]], "relaxed_in": "r²SCAN", "starting_structure": "a calculated one from the Alexandria database"}, "ground_state": {"method": "r²SCAN", "program": "our DFT code", "energy_above_hull_meV_per_atom": 57, "magnetic_order": "ferrimagnetic", "kind_of_order_is_decided_in_this_method": false}, "notes_on_the_results": {"notes": ["Within 1.5 eV of the Fermi level the density of states, per eV and atom and averaged over about 0.1 eV, is highest (0.92) at −0.60 eV. It stays above half of that from −1.58 to +1.48 eV, which reaches beyond those 1.5 eV. Within 1.5 eV of the Fermi level it is lowest (0.45) at the upper end of that range.", "The remaining notes are on the crystal's structure and ground state.", "The magnetic order is undecided, since the lowest states are too close to rank with confidence. DFT often gives a metal weak moments that the real one lacks, so this one's may not be real."]}, "run_times": {"this_property": ["Our DFT code, r²SCAN single point with density of states, 2 runs (10 atoms, 363 k-points, 1,764-point k-mesh for the density of states, spin-polarised): 83 to 84 s each on 16 vCPUs (AMD EPYC)."]}}